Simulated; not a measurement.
{"formula": "CrNi2Pt", "space_group": "P4/mmm", "property": "relaxed structure and formation energy", "method": {"name": "r²SCAN", "program": "dft", "known_error": "On magnetic metals in our tests, it missed measured formation enthalpies by 0.08 eV per atom and volumes by 2% on average. Its competing phases and elements may have used any of our builds. Put on one zero, their energies agreed within 0.13 meV per atom in nine of ten, but about one magnetic run in fifty ended in another state."}, "notes": ["A learned potential took the relaxation's first steps, and DFT finished it. No distortion of lower symmetry was looked for, except any that an order of spins or orbitals brings, so the crystal may be unstable against one.", "The values with spin–orbit coupling rest on a further run, with no atom moved and the spins started along c. All the others leave it out.", "The hull is built from a list of measured and predicted phases of these elements, in the same method. Most of those were relaxed by a learned potential and then loosely by DFT, which in a few left the potential's cell as it was.", "In our tests the cohesive energies of 22 transition metals missed by 0.4 eV per atom on average, and a compound carries its elements' errors in proportion.", "The states at the Fermi level are averaged over about 0.1 eV.", "The formation energy is relative to antiferromagnetic bcc Cr, ferromagnetic fcc Ni and fcc Pt.", "Our list of phases has no other structure of this formula, so none was compared.", "r²SCAN puts the magnetic metals Cr, Fe and Co too low in energy beside many of their compounds, so one that has been made can seem unstable, most of all where that element is among its competing phases. In our tests, the formation energies of CoSb, Co₂P, Zr₂Co, HfCo₂, FeGe, FeSi and Cr₃Si lay about 0.1 to 0.2 eV per atom above measured ones, but those of Pt's alloys with Cr or Fe (CrPt₃, FePt, FePt₃ and Fe₃Pt) lay about as far below.", "r²SCAN can give a metal moments that are too large, or that the real one lacks, and can choose the wrong order."], "values": {"formation_energy_eV_per_atom": -0.159, "energy_above_hull_meV_per_atom": 79, "cohesive_energy_eV_per_atom": 4.78, "band_gap_eV": 0.0, "states_at_fermi_level_per_eV_per_atom": 0.84, "unenhanced_sommerfeld_coefficient_mJ_per_K2_per_mol_of_atoms": 1.99, "density_g_per_cm3": 12.22, "volume_Å3_per_atom": 12.38, "magnetic_order": "ferrimagnetic", "kind_of_order_is_decided_in_this_method": true, "net_moment_μB_per_formula_unit": 2.21, "formation_energy_with_spin_orbit_eV_per_atom": -0.158, "band_gap_with_spin_orbit_eV": 0.0, "states_at_fermi_level_with_spin_orbit_per_eV_per_atom": 0.88, "dimensions_of_bonding": 3, "is_polar": false, "nearest_neighbours_Å": {"Cr–Ni": 2.59, "Ni–Pt": 2.59}, "neighbours": {"Cr": "8 Ni at 2.59 Å and 4 Pt at 2.61 Å [cuboctahedron]", "Ni": "4 Cr at 2.59 Å, 4 Pt at 2.59 Å and 4 Ni at 2.61 Å [cuboctahedron]", "Pt": "8 Ni at 2.59 Å and 4 Cr at 2.61 Å [cuboctahedron]"}, "shortest_distances_of_other_pairs_Å": {"Cr–Cr": 3.63, "Pt–Pt": 3.63}, "lowest_mixture_of_other_formulas": [{"formula": "CrPt", "space_group": "P4/mmm", "share_of_atoms": 0.5, "formation_energy_eV_per_atom": -0.477, "structure_is_from": "the Materials Project"}, {"formula": "Ni", "share_of_atoms": 0.5}], "energy_above_that_mixture_meV_per_atom": 79}, "structure": {"cell": {"a": 3.696, "c": 3.626}, "sites": [["Cr", "1a", 0, 0, 0], ["Ni", "2e", 0, 0.5, 0.5], ["Pt", "1c", 0.5, 0.5, 0]], "relaxed_in": "r²SCAN", "before_relaxation": {"source": "a calculated one from the Open Quantum Materials Database", "space_group": "P4/mmm", "cell": {"a": 3.698, "c": 3.646}, "sites": [["Cr", "1a", 0, 0, 0], ["Ni", "2e", 0, 0.5, 0.5], ["Pt", "1c", 0.5, 0.5, 0]]}}, "run_times": {"relaxation_and_ground_state": ["The learned potential PET-OMat, first guess at the structure, which DFT may not use (4 atoms): 8 s on 4 vCPUs (AMD EPYC).", "r²SCAN single point, 2 runs (4 atoms, spin-polarised): 44 s (180 k-points) and 95 s (864 k-points, light settings) on 4 vCPUs (AMD EPYC).", "r²SCAN relaxation (4 atoms, 686 k-points, spin-polarised, 5 steps): 15 s on 4 vCPUs (AMD EPYC).", "r²SCAN relaxation, 2 runs (spin-polarised): 12 s (4 atoms, 4,056 k-points, 5 steps) and 19 s (8 atoms, 10×10×10 k-mesh, 6 steps) on 16 vCPUs (AMD EPYC).", "r²SCAN single point, 9 runs: from 7 s (4 atoms, 864 k-points, light settings) to 36 s (8 atoms, 10×10×10 k-mesh, spin-polarised) on 4 vCPUs (AMD EPYC), summing to 2.3 min.", "r²SCAN single point (16 atoms, 224 k-points, spin-polarised, light settings): 21 s on 16 vCPUs (AMD EPYC).", "r²SCAN single point with band energies (4 atoms, 4,056 k-points, bands at 370 k-points, spin-polarised): 14 s on 16 vCPUs (AMD EPYC).", "r²SCAN single point with density of states (4 atoms, 2,662 k-points, spin-polarised): 21 s on 4 vCPUs (AMD EPYC).", "r²SCAN+SOC single point with density of states (4 atoms, 2,662 k-points): 21 s on 16 vCPUs (AMD EPYC).", "Together these used 45 vCPU-minutes."]}}